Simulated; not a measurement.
{"series": "Decomposition of M(N(CH3)2)5 in the gas", "what_changes": "the metal M", "about": "These values are gathered from the members' own records, and the series may have further members that aren't given here. A pair of members is compared in the methods that have both. The methods disagree on it if two put it in opposite orders, each by more than any stated margin, and it's otherwise too close to tell if one is within that margin. Signs are counted likewise. A percentage is null where the mean size is within the margin. Agreement between methods doesn't show that they're right.", "quantities": [{"quantity": "log10 of the forward rate per second of the first step of decomposition, or of a ceiling on it, at 300 °C", "methods_and_checks": ["Single points in Gaussian bases in the DFT code, on PBE0-D3(BJ) structures, for the single steps that a search with the learned potential OrbMol-v2 found likeliest. Saddles have transition-state theory's rates, and bonds that break without one a ceiling, from rejoining at every collision. The rates are for 10 Pa of the vapour in 100 Pa of N2, and are forward ones alone, so less is lost where the products rejoin. Surfaces, chains and routes of several steps aren't counted, and can be far faster. Against 5 measured rates of silanes' and aluminium alkyls' eliminations at high pressure, the rates were off by a mean factor of 18.1 in ωB97M-V, 19.8 in PBE0-D3(BJ) and 86.0 in r²SCAN-D4. As free-energy barriers, in ωB97M-V, 8 differences between them of over 0.2 eV (0.68 on average) were 29% off, and 100% had the right sign. So ωB97M-V missed our pass mark (tenfold, with differences under 50% off and 85% right in sign). No transition metal's rate was checked, nor the slowing at low pressure."], "members": [{"member": "Nb(N(CH3)2)5", "note": "In ωB97M-V at 300 °C the fastest is Nb(N(CH3)2)5 → Nb(N(CH3)2)4 + N(CH3)2, which has only a ceiling. It's for single molecules, with no oligomer counted.", "ωB97M-V": 2.0, "PBE0-D3(BJ)": 2.9, "r²SCAN-D4": 2.4, "ωB97M(2)": 1.4}, {"member": "Ta(N(CH3)2)5", "note": "In ωB97M-V at 300 °C the fastest is Ta(N(CH3)2)5 → Ta(CH3NCH2)(N(CH3)2)3 + HN(CH3)2, which has the rate of its saddle. It's for single molecules, with no oligomer counted.", "ωB97M-V": 0.7, "PBE0-D3(BJ)": 2.2, "r²SCAN-D4": 1.9, "ωB97M(2)": 0.7}], "agreement": {"margin": 0.5, "all methods": {"on_each_member's_sign": {"agree": 2, "disagree": 0}, "on_each_pair's_order": {"agree": 0, "disagree": 0, "too_close_to_tell": 1}}, "PBE0-D3(BJ) against ωB97M-V": {"on_each_member's_sign": {"agree": 2, "disagree": 0}, "on_each_pair's_order": {"agree": 1, "disagree": 0}, "mean_difference": 1.2, "mean_absolute_difference_as_percent_of_the_mean_size": 88.9, "mean_absolute_difference_in_changes_between_members_as_percent_of_their_mean_size": 46.2}, "r²SCAN-D4 against ωB97M-V": {"on_each_member's_sign": {"agree": 2, "disagree": 0}, "on_each_pair's_order": {"agree": 0, "disagree": 0, "too_close_to_tell": 1}, "mean_difference": 0.8, "mean_absolute_difference_as_percent_of_the_mean_size": 59.3, "mean_absolute_difference_in_changes_between_members_as_percent_of_their_mean_size": 61.5}, "ωB97M(2) against ωB97M-V": {"on_each_member's_sign": {"agree": 2, "disagree": 0}, "on_each_pair's_order": {"agree": 1, "disagree": 0}, "mean_difference": -0.3, "mean_absolute_difference_as_percent_of_the_mean_size": 22.2, "mean_absolute_difference_in_changes_between_members_as_percent_of_their_mean_size": 46.2}}}]}